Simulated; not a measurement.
{"formula": "C", "space_group": "Fd-3m", "property": "a dopant's or impurity's charge states, levels and formation energy", "of": {"defect": "Al on C's site"}, "series": ["Guests on C's site in C (Fd-3m)", "Al on C's site in different crystals"], "results": {"r²SCAN": {"method": {"name": "r²SCAN supercell at one k-point, searched from several starting structures in PBEsol, corrected for its size, and set against HSE06's band edges, with the energies of the states that are stable or nearly so from a larger supercell of 280 atoms", "program": "VASP 6.6.1 for the supercells and the alignment of the band edges, and our DFT code for the host's permittivities, gap in HSE06 and competing phases, with our own scripts for the search, the relaxations and the size correction", "known_error": "As it's run here, 23 levels of single acceptors were 0.20 eV from measured ones on average, or 48% of their mean depth, and mostly too deep. It gave no value for 1 more, which may be the harder ones. The tests of the method as it's run here weren't blind: the calculation, and our rules for which values count, were refined after results on those cases had been seen, though nothing was fitted to them. With earlier builds and no larger supercell, a blind test missed our pass mark on 15 acceptors, whose depths were 0.20 eV from measured ones on average (75% of the mean depth), and mostly too large. Formation energies were checked only for 8 interstitial 3d metals in Si, and were 0.43 eV (16%) from measured ones on average, and mostly too low.", "formation_energies": "They are VASP's, all raised by 0.01 eV, which is our DFT code's difference from it on single points at a charge of −1, each with its own elements. That is because VASP's PAW files here are lighter."}, "values": {"host_band_gap_in_HSE06_eV": 5.3, "stable_charges": [1, 0, -1], "transition_levels": [{"charges": "+1/0", "above_valence_band_eV": 0.45, "below_conduction_band_eV": 4.85}, {"charges": "0/-1", "above_valence_band_eV": 1.23, "below_conduction_band_eV": 4.06}], "formation_energy_with_fermi_level_at_valence_band_top_eV": {"+1": 7.98, "0": 8.42, "-1": 9.66}, "formation_energy_with_fermi_level_in_mid_gap_eV": 7.01, "growth_for_these_energies": {"favours_the_defect": "most", "chemical_potentials_from_elements_at_0_K_eV": {"Al": -0.47, "C": 0.12}, "in_equilibrium_with": ["solid Al₄C₃ from the Materials Project"]}, "unpaired_electrons": {"+1": 2, "0": 1, "-1": 0}, "capture_of_a_carrier": {"charge_before": 0, "captures": "electron", "zero_phonon_line_eV": 4.06, "relaxation_energy_eV": 0.1, "mean_phonon_energy_meV": 147, "huang_rhys_factor": 0.7, "classical_barrier_to_nonradiative_capture_eV": 37.71, "emission_peak_if_radiative_eV": 3.96, "emission_width_at_300_K_eV": 0.29}}, "bader_charges": {"method": "Bader's partition of r²SCAN's density in our DFT code, on VASP's structures and spins, in units of e. They are usually much smaller than formal charges.", "by_the_cell's_charge": {"+1": {"guest": 2.41, "atom_that_it_replaces": 0.0, "nearest_neighbours": [{"element": "C", "count": 4, "mean_charge": -0.59, "in_the_perfect_crystal": 0.0}]}, "0": {"guest": 2.42, "atom_that_it_replaces": 0.0, "nearest_neighbours": [{"element": "C", "count": 4, "mean_charge": -0.6, "in_the_perfect_crystal": 0.0}]}, "−1": {"guest": 2.42, "atom_that_it_replaces": 0.0, "nearest_neighbours": [{"element": "C", "count": 4, "mean_charge": -0.61, "in_the_perfect_crystal": 0.0}]}}}, "second_code": {"method": "Our DFT code repeated the stable states in r²SCAN as single points on VASP's structures and spins, with its own PAW files and its own energies of the elements. It then searched each for a lower electronic state, with the spin free and the atoms held. The structures, the band edges, any change in a larger supercell and any hydrogen-like estimate are taken from the first calculation, so those aren't checked.", "levels_above_valence_band": {"(+1/0)": {"VASP_eV": 0.45, "dft_eV": 0.46, "difference_as_percent_of_the_gap": 0.3}, "(0/−1)": {"VASP_eV": 1.23, "dft_eV": 1.24, "difference_as_percent_of_the_gap": 0.1}}, "formation_energy_from_the_elements_in_mid_gap": {"VASP_eV": 6.42, "dft_eV": 6.42, "difference_as_percent": 0.1}, "search_by_charge": {"+1": "It found no state more than 0.05 eV lower.", "0": "It found no state more than 0.05 eV lower.", "−1": "It found no state more than 0.05 eV lower."}}, "g0w0": {"method": "Our DFT code ran G₀W₀ from r²SCAN, without spin–orbit coupling, on the host's own cell, with a k-mesh of 6×6×6, and on the defect's closed shells, with the supercell's 128 sites and one k-point. A closed shell's quasiparticle gives the level with the atoms held, and our own code corrects that for the cell's size, taking its charge as a point. VASP's energy of the relaxation that follows is added where an electron leaves, and subtracted where one arrives. A level that takes several electrons at once is the mean of its steps. These levels weren't converged in the cell's size or checked against measurements, and a d or f level can depend strongly on the functional from which G₀W₀ starts.", "host's_gap_eV": 5.78, "levels": {"(0/−1)": {"r²SCAN's_level_as_percent_of_HSE06's_gap": 23, "G₀W₀'s_level_above_its_valence_band_eV": 1.15, "as_percent_of_its_gap": 20, "steps": [{"from_charge": -1, "to_charge": 0, "G₀W₀'s_level_with_the_atoms_held_eV": 1.26, "r²SCAN's_relaxation_energy_in_the_first_supercell_eV": 0.13, "change_in_a_larger_supercell_eV": -0.23}]}}}}, "HSE06": {"method": {"name": "HSE06 supercell at one k-point, with the atoms relaxed from where r²SCAN left them after a search in PBEsol, and corrected for its size, with r²SCAN's changes of energy in a larger supercell of 280 atoms", "program": "Our DFT code, after the semilocal runs in VASP 6.6.1, with our own scripts for the search, the relaxations and the size correction", "known_error": "As it's run here, 22 levels of single acceptors were 0.12 eV from measured ones on average, or 29% of their mean depth. It gave no value for 2 more, which may be the harder ones. The tests of the method as it's run here weren't blind: the calculation, and our rules for which values count, were refined after results on those cases had been seen, though nothing was fitted to them."}, "values": {"host_band_gap_eV": 5.3, "stable_charges": [1, 0, -1], "transition_levels": [{"charges": "+1/0", "above_valence_band_eV": 0.17, "below_conduction_band_eV": 5.13}, {"charges": "0/-1", "above_valence_band_eV": 0.93, "below_conduction_band_eV": 4.37}], "capture_of_a_carrier": {"charge_before": 0, "captures": "electron", "zero_phonon_line_eV": 4.37, "relaxation_energy_eV": 0.19, "mean_phonon_energy_meV": 146, "huang_rhys_factor": 1.3, "classical_barrier_to_nonradiative_capture_eV": 22.58, "emission_peak_if_radiative_eV": 4.17, "emission_width_at_300_K_eV": 0.4}}}, "DD-RSH-CAM": {"method": {"name": "DD-RSH-CAM supercell at one k-point, with the atoms relaxed from where r²SCAN left them after a search in PBEsol, and corrected for its size, with r²SCAN's changes of energy in a larger supercell of 280 atoms", "program": "Our DFT code, after the semilocal runs in VASP 6.6.1, with our own scripts for the search, the relaxations and the size correction", "known_error": "As it's run here, 20 levels of single acceptors were 0.53 eV from measured ones on average, or 122% of their mean depth, and mostly too deep. We count that as a miss. It gave no value for 4 more, which may be the harder ones. The tests of the method as it's run here weren't blind: the calculation, and our rules for which values count, were refined after results on those cases had been seen, though nothing was fitted to them."}, "values": {"host_band_gap_eV": 5.56, "stable_charges": [1, 0, -1], "transition_levels": [{"charges": "+1/0", "above_valence_band_eV": 0.35, "below_conduction_band_eV": 5.21}, {"charges": "0/-1", "above_valence_band_eV": 1.11, "below_conduction_band_eV": 4.44}], "capture_of_a_carrier": {"charge_before": 0, "captures": "electron", "zero_phonon_line_eV": 4.44, "relaxation_energy_eV": 0.2, "mean_phonon_energy_meV": 146, "huang_rhys_factor": 1.4, "classical_barrier_to_nonradiative_capture_eV": 21.99, "emission_peak_if_radiative_eV": 4.24, "emission_width_at_300_K_eV": 0.41}}}}, "agreement": "The functionals r²SCAN, HSE06 and DD-RSH-CAM agree that this defect can turn positive (a donor level) or negative (an acceptor level), and that it is stable at a charge of +1, 0 and −1. A level counts here however deep it is, and needn't dope the crystal. Of the levels that can be compared, (+1/0) differs most: r²SCAN, HSE06 and DD-RSH-CAM put it 8%, 3% and 6% of the way up their gaps, and differ by 5% of the gap. These results aren't independent: the hybrids start from r²SCAN's structures and spins, or from each other's, and try no other charge, and r²SCAN takes HSE06's band edges.", "formation_energy_from_the_elements_in_mid_gap": {"about": "The guest comes from its element at 0 K, and any atom that it replaces returns to its own, so no compound limits their chemical potentials. The Fermi level is in the middle of HSE06's gap, and each method has its own lowest charge there. The elements have r²SCAN's structures and magnetic orders in each method, but for weak moments and moves worth under 0.05 eV, and any change that r²SCAN found in a larger supercell is added in each. Unless it's noted otherwise, the r²SCAN and rev-vdW-DF2 values are VASP's, shifted by our DFT code's difference from it on single points in r²SCAN. The HSE06 value comes from the same code and supercells as its levels, with no dispersion forces. The rev-vdW-DF2 value comes from single points in VASP on r²SCAN's structures and spins, at each charge within 0.5 eV of the lowest in r²SCAN. HSE06's and rev-vdW-DF2's formation energies haven't been checked against measurements.", "r²SCAN": {"program": "VASP, shifted towards our DFT code", "charge": -1, "energy_eV": 6.42}, "HSE06": {"program": "our DFT code", "charge": -1, "energy_eV": 6.38, "by_charge_with_fermi_level_at_valence_band_top_eV": {"+1": 7.93, "0": 8.09, "−1": 9.03}}, "rev-vdW-DF2": {"program": "VASP, shifted towards our DFT code", "charge": -1, "energy_eV": 6.43}, "agreement": {"on_the_sign": "they agree", "spread_eV": 0.05, "spread_as_percent_of_the_mean_size": 1}}, "explaining_quantities": {"about": "These are for the first supercell, and the charges that came out stable, except those whose energy is only an estimate. Each functional relaxes from the last one's structure, and stops once it's predicted to gain under 8 meV more (16 in r²SCAN, after its first step), so distances may be a few hundredths of an Å off its own minimum, or still the last one's. One k-point can split bonds that should be equal, by as much as 6% for a soft centre in a narrow gap, and so a splitting of that size doesn't show a real distortion. A guest's move off its site may be false too. Orbitals are Kohn–Sham ones at the supercell's one k-point, which misses the band edges, and count from that functional's own valence-band top with no correction for the cell's charge, so they aren't transition levels. The nearest atoms needn't all be bonded.", "host_band_edges_on_r²SCAN's_structure_with_the_mean_potentials_aligned": {"r²SCAN": {"valence_band_top_eV": 0.0, "conduction_band_bottom_eV": 4.33}, "HSE06": {"valence_band_top_eV": -0.6, "conduction_band_bottom_eV": 4.7}}, "host_static_permittivity_in_r²SCAN_principal_values": [5.8, 5.8, 5.8], "r²SCAN": {"moments_and_shares": "within VASP's atomic spheres", "nearest_atoms_of_the_replaced_atom_Å": {"C": [1.54, 1.54, 1.54, 1.54]}, "by_charge": {"+1": {"nearest_atoms_Å": {"C": [1.76, 1.76, 1.79, 1.79]}, "guest_off_its_site_Å": 0.0, "largest_move_of_a_host_atom_Å": 0.25, "the_cell's_moment_μB": 2, "moment_on_the_guest_μB": 0.11, "highest_filled_orbital": {"eV": -0.07, "percent_on_the_guest": 2}, "lowest_empty_orbital": {"eV": 0.05, "percent_on_the_guest": 9}}, "0": {"nearest_atoms_Å": {"C": [1.74, 1.74, 1.78, 1.78]}, "guest_off_its_site_Å": 0.01, "largest_move_of_a_host_atom_Å": 0.24, "the_cell's_moment_μB": 1, "moment_on_the_guest_μB": 0.04, "highest_filled_orbital": {"eV": 0.16, "percent_on_the_guest": 10}, "lowest_empty_orbital": {"eV": 0.54, "percent_on_the_guest": 7}}, "-1": {"nearest_atoms_Å": {"C": [1.76, 1.76, 1.76, 1.76]}, "guest_off_its_site_Å": 0.0, "largest_move_of_a_host_atom_Å": 0.22, "the_cell's_moment_μB": 0, "highest_filled_orbital": {"eV": 0.6, "percent_on_the_guest": 8}, "lowest_empty_orbital": {"eV": 5.06, "percent_on_the_guest": 0}}}}, "HSE06": {"moments_and_shares": "Hirshfeld's and Voronoi's, in our DFT code", "nearest_atoms_of_the_replaced_atom_Å": {"C": [1.54, 1.54, 1.54, 1.54]}, "by_charge": {"+1": {"nearest_atoms_Å": {"C": [1.78, 1.78, 1.82, 1.82]}, "guest_off_its_site_Å": 0.01, "largest_move_of_a_host_atom_Å": 0.28, "the_cell's_moment_μB": 2, "moment_on_the_guest_μB": 0.17, "highest_filled_orbital": {"eV": -0.14, "percent_on_the_guest": 2}, "lowest_empty_orbital": {"eV": 0.67, "percent_on_the_guest": 9}}, "0": {"nearest_atoms_Å": {"C": [1.76, 1.76, 1.8, 1.81]}, "guest_off_its_site_Å": 0.02, "largest_move_of_a_host_atom_Å": 0.25, "the_cell's_moment_μB": 1, "moment_on_the_guest_μB": 0.08, "highest_filled_orbital": {"eV": 0.25, "percent_on_the_guest": 9}, "lowest_empty_orbital": {"eV": 1.15, "percent_on_the_guest": 8}}, "-1": {"nearest_atoms_Å": {"C": [1.77, 1.77, 1.77, 1.77]}, "guest_off_its_site_Å": 0.0, "largest_move_of_a_host_atom_Å": 0.23, "the_cell's_moment_μB": 0, "highest_filled_orbital": {"eV": 0.61, "percent_on_the_guest": 8}, "lowest_empty_orbital": {"eV": 6.06, "percent_on_the_guest": 1}}}}, "DD-RSH-CAM": {"moments_and_shares": "Hirshfeld's and Voronoi's, in our DFT code", "nearest_atoms_of_the_replaced_atom_Å": {"C": [1.54, 1.54, 1.54, 1.54]}, "by_charge": {"+1": {"nearest_atoms_Å": {"C": [1.78, 1.78, 1.82, 1.82]}, "guest_off_its_site_Å": 0.01, "largest_move_of_a_host_atom_Å": 0.28, "the_cell's_moment_μB": 2, "moment_on_the_guest_μB": 0.17, "highest_filled_orbital": {"eV": -0.16, "percent_on_the_guest": 2}, "lowest_empty_orbital": {"eV": 1.05, "percent_on_the_guest": 10}}, "0": {"nearest_atoms_Å": {"C": [1.76, 1.76, 1.8, 1.81]}, "guest_off_its_site_Å": 0.02, "largest_move_of_a_host_atom_Å": 0.25, "the_cell's_moment_μB": 1, "moment_on_the_guest_μB": 0.08, "highest_filled_orbital": {"eV": 0.24, "percent_on_the_guest": 9}, "lowest_empty_orbital": {"eV": 1.55, "percent_on_the_guest": 8}}, "-1": {"no_atom_moved_in_this_functional": true, "nearest_atoms_Å": {"C": [1.76, 1.76, 1.76, 1.76]}, "guest_off_its_site_Å": 0.0, "largest_move_of_a_host_atom_Å": 0.22, "the_cell's_moment_μB": 0, "highest_filled_orbital": {"eV": 0.56, "percent_on_the_guest": 8}, "lowest_empty_orbital": {"eV": 6.34, "percent_on_the_guest": 1}}}}}, "structure": {"host": {"relaxed_in": "r²SCAN", "relaxed_by": "our DFT code", "origin_choice": 2, "cell": {"a": 3.56}, "sites": [["C", "8a", 0.125, 0.125, 0.125]], "starting_structure": "a measured one from the Crystallography Open Database"}, "defect_in_r²SCAN": {"supercell_vectors_Å": [[7.119, -7.119, 0.0], [7.119, 0.0, 7.119], [0.0, -7.119, 7.119]], "the_16_nearest_atoms_from_the_guest_by_charge_Å": {"+1": [["C", 1.0, 1.02, -1.03], ["C", 1.0, -1.02, 1.03], ["C", -1.04, 1.03, 1.03], ["C", -1.04, -1.03, -1.03], ["C", -0.01, -1.8, -1.8], ["C", -0.01, 1.8, 1.8], ["C", 1.8, -1.8, 0.02], ["C", 1.8, 1.8, -0.01], ["C", 1.8, 0.02, -1.81], ["C", -1.8, -1.8, 0.0], ["C", -1.8, 1.8, 0.0], ["C", 1.8, -0.02, 1.81], ["C", -1.8, -0.01, -1.8], ["C", -1.8, 0.01, 1.8], ["C", 0.01, 1.81, -1.81], ["C", 0.01, -1.81, 1.81]], "0": [["C", 1.0, 1.01, -1.01], ["C", 1.0, -1.01, 1.01], ["C", -1.05, -1.02, -1.02], ["C", -1.05, 1.02, 1.02], ["C", -0.01, -1.79, -1.79], ["C", -0.01, 1.79, 1.8], ["C", 1.8, -1.81, 0.02], ["C", 1.8, 0.02, -1.81], ["C", 1.8, 1.81, -0.02], ["C", 1.8, -0.02, 1.81], ["C", 0.01, 1.81, -1.81], ["C", 0.01, -1.81, 1.81], ["C", -1.82, -0.01, -1.8], ["C", -1.82, -1.8, -0.01], ["C", -1.82, 1.8, 0.01], ["C", -1.82, 0.01, 1.81]], "-1": [["C", -1.01, 1.02, 1.02], ["C", -1.01, -1.02, -1.02], ["C", 1.02, 1.02, -1.02], ["C", 1.02, -1.02, 1.02], ["C", -1.8, -0.02, -1.81], ["C", -1.8, -1.81, -0.02], ["C", -1.8, 0.02, 1.81], ["C", 0.03, -1.81, 1.81], ["C", 0.03, 1.81, -1.81], ["C", -1.81, 1.81, 0.02], ["C", 1.81, 0.02, -1.81], ["C", -0.02, -1.81, -1.81], ["C", -0.02, 1.81, 1.81], ["C", 1.81, -0.02, 1.81], ["C", 1.81, -1.81, 0.02], ["C", 1.81, 1.81, -0.02]]}}}, "notes": {"on all the methods": ["Charges from +3 to −1 were calculated, in a supercell of 128 atoms whose images lie 10.1 Å apart. There, at one mean-value k-point, away from Γ, VASP relaxed 28 defect structures with PBEsol, and then, with r²SCAN, the best at each charge that the defect held. A relaxation stops, often at its first step in the second functional, once it is predicted to gain under 4 meV more in the first or 8 meV in the second (16 after its first step), and that gain is counted. One that runs out of steps may have up to 50 meV left. The size correction (after Kumagai and Oba) uses a static permittivity of 5.8. Of the structures in PBEsol, 12 began from random distortions, at charges of +1, 0 and −1. Where PBEsol left other forms near the best there, the lowest few were relaxed in r²SCAN too. That stage found no clearly lower state that is counted.", "Only the nearest neighbours are listed, so longer bonds may be left out.", "Every value leaves out spin–orbit coupling, which in r²SCAN hardly changes the host's gap.", "The host was relaxed with its symmetry kept. On a coarser k-mesh that both codes took, VASP's gap with the supercell's PAW files differs from our DFT code's in HSE06 by −0.018 eV (−0.3%), and in DD-RSH-CAM by −0.009 eV (−0.2%).", "DD-RSH-CAM's share of exact exchange comes from the electronic permittivity in r²SCAN, and wasn't made self-consistent. Fitted to the screening in the random-phase approximation on r²SCAN's bands, its inverse range is 1.68 Å⁻¹.", "The search can still miss a lower structure. In 91 settled defects of a random sample, twelve further random starting structures at each charge that they held lowered the least energy at some Fermi level by over 0.1 eV in 11, in r²SCAN's first supercell. The median of those falls was 0.4 eV (17% of the gap), and the largest 1.9 eV. Counting unstable charges too, 27 of 424 states fell by over 0.1 eV. This record's values include no such further random structures.", "To scale any error here, 0.1 eV is 1.9% of this crystal's gap in HSE06. The tests and other runs of ours that the methods' notes cite mostly used earlier builds of the programs."], "on r²SCAN": ["Aligned by the mean electrostatic potential, HSE06's valence-band top lies 0.60 eV below r²SCAN's, and its conduction-band bottom 0.38 eV above r²SCAN's, whose gap is 4.33 eV with the supercell's settings. Unless it is said below, a deep level stays put while those edges move, so its depth changes by that edge's shift.", "With r²SCAN, VASP also relaxed the states that are stable or nearly so in a larger supercell, of 280 atoms whose images lie 12.8 Å apart, and corrected them likewise. That changed their energies by −0.04 eV at +1, −0.02 eV at 0 and −0.26 eV at −1. The results include those changes, while the structures are the first cell's. Any other charge takes the change of the nearest one that was repeated. Counting from the valence-band top, the first cell alone gave (+1/0) at 0.43 eV; (0/−1) at 1.47 eV. A still larger cell might move (0/−1) and the formation energy by up to as much again, either way.", "At a charge of −1, it has 4 C at 1.76 Å, where C had 4 C at 1.54 Å. At a charge of 0, with one unpaired electron and 36% of the atoms' spin on two C, it has 4 C at 1.74 to 1.78 Å, where C had 4 C at 1.54 Å. At a charge of +1, with two unpaired electrons and 44% of the atoms' spin on four C and one Al, it has 4 C at 1.76 to 1.79 Å, where C had 4 C at 1.54 Å.", "At a charge of 0 the defect can capture an electron from the conduction-band bottom, which frees 4.06 eV. The atoms then move, by 0.3 amu^½ Å in mass-weighted distance, and give 0.10 eV to phonons, so the emission peaks at 3.96 eV. That relaxation includes its change of −0.02 eV from the first supercell to the larger one in r²SCAN, since that cell changed the two charges' energies unequally. By the forces that set off that motion, the phonons' mean energy is 147 meV, and so the Huang–Rhys factor is 0.7. That makes the band 0.29 eV wide at half its height in the cold, and 0.29 eV at 300 K. The two states' parabolas cross 37.7 eV up, which is the classical barrier to capture without light. Any error in HSE06's gap passes into these energies. Stiff modes rule the phonons' mean energy, so the Huang–Rhys factor is a lower bound. In our tests of an earlier version of this method in GaN, emission peaks were 0.15 to 0.9 eV too low, or 4 to 26% of its gap.", "These numbers aren't settled, and are only for information. With the Fermi level at the valence-band top, the formation energy came out at 9.27 eV at a charge of +2.", "With the Fermi level at the valence-band top, the formation energy is 10.52 eV at a charge of +3. By these runs that charge is never stable, and in a larger cell the defect may not keep it.", "The supercell's shape and volume were held, and the strain around this Al reaches its images, so the formation energies may be too high or too low.", "The level (+1/0) lies inside r²SCAN's own valence band, and would leave the gap if it moved with that edge to HSE06's. HSE06 often makes so wide a gap too narrow, by a few tenths of an eV or, in the widest, by over 2 eV, so levels may lie further from one edge or both than is given, and one just inside the true gap may be missed. The edges' error also passes into the formation energies of charged states, and of those with a shallow or localised carrier.", "The chemical potentials rest on energies at 0 K in r²SCAN, by our DFT code, of the elements, the host and any competing phases, each relaxed within its symmetry and searched for lower magnetic states in small cells. Those phases were picked from lists of known and predicted crystals by earlier calculations and learned potentials' estimates, so one may have been missed. Unmeasured cells that seem to be only the host with a little of the guest weren't counted.", "Carbon's chemical potential is diamond's own, counted from graphite."], "on HSE06": ["Our DFT code then relaxed the perfect cell and five of the defect's structures in HSE06, on the same lattice. The perfect cell's atoms hardly moved. The valence-band top is the perfect cell's highest level, moved by HSE06's step from its k-point to the true top, and the gap of 5.3 eV is HSE06's by our DFT code.", "At each structure's end our DFT code searched for a lower electronic state, with the net spin free. The atoms were held in that search, so it can miss a state that is lower only once they have moved. At a charge of +3 the state that counts is that search's, with opposed moments and no net spin, and lies 0.08 eV below the state with no net spin from which the search began, which is part of its gain on relaxing.", "With r²SCAN, VASP also relaxed the states that are stable or nearly so in a larger supercell, of 280 atoms whose images lie 12.8 Å apart, and corrected them likewise. That changed their energies by −0.04 eV at +1, −0.02 eV at 0 and −0.26 eV at −1. HSE06 wasn't run in that cell, and its energies at those charges are given the same changes. A still larger cell might move a level by up to as much again, either way. Any other charge takes the change of the nearest one that was repeated.", "As the Fermi level rises through the gap, the defect's charge goes from +1 to 0, then −1. (+1/0) lies 0.17 eV above the valence-band top and 5.13 eV below the conduction-band bottom. (0/−1) lies 0.93 eV above the valence-band top and 4.37 eV below the conduction-band bottom.", "Counting from the valence-band top, the study from r²SCAN's energies, in the same gap, has (+1/0) at 0.45 eV; (0/−1) at 1.23 eV.", "At a charge of −1, it has 4 C at 1.77 Å, where C had 4 C at 1.54 Å. At a charge of 0, with one unpaired electron and 44% of the atoms' spin on two C and one Al, it has 4 C at 1.76 to 1.81 Å, where C had 4 C at 1.54 Å. At a charge of +1, with two unpaired electrons and 34% of the atoms' spin on two C and one Al, it has 4 C at 1.78 to 1.82 Å, where C had 4 C at 1.54 Å.", "The defect's own relaxation in HSE06 gained 0.15 eV at +3, 0.04 eV at +2, 0.04 eV at +1, 0.04 eV at 0 and 0.00 eV at −1.", "At a charge of 0 the defect can capture an electron from the conduction-band bottom, which frees 4.37 eV. The atoms then move, by 0.3 amu^½ Å in mass-weighted distance, and give 0.19 eV to phonons, so the emission peaks at 4.17 eV. By the forces that set off that motion, the phonons' mean energy is 146 meV, and so the Huang–Rhys factor is 1.3. That makes the band 0.40 eV wide at half its height in the cold, and 0.40 eV at 300 K. The two states' parabolas cross 22.6 eV up, which is the classical barrier to capture without light. Any error in HSE06's gap passes into these energies. Stiff modes rule the phonons' mean energy, so the Huang–Rhys factor is a lower bound. This hybrid's light, as it's calculated here, wasn't checked against measurement.", "HSE06 often makes so wide a gap too narrow, by a few tenths of an eV or, in the widest, by over 2 eV, so levels may lie further from one edge or both than is given, and one just inside the true gap may be missed."], "on DD-RSH-CAM": ["Our DFT code then relaxed the perfect cell and five of the defect's structures in DD-RSH-CAM, on the same lattice. The perfect cell's atoms hardly moved. The valence-band top is the perfect cell's highest level, moved by DD-RSH-CAM's step from its k-point to the true top, and the gap of 5.6 eV is DD-RSH-CAM's by our DFT code. DD-RSH-CAM's share of exact exchange falls from 100% at short range to 17% at long range, which is the inverse of the crystal's electronic permittivity, and is half way between at 0.3 Å.", "At each structure's end our DFT code searched for a lower electronic state, with the net spin free. The atoms were held in that search, so it can miss a state that is lower only once they have moved. At a charge of +3 the state that counts is that search's, with opposed moments and no net spin, and lies 0.08 eV below the state with no net spin from which the search began, which is part of its gain on relaxing.", "With r²SCAN, VASP also relaxed the states that are stable or nearly so in a larger supercell, of 280 atoms whose images lie 12.8 Å apart, and corrected them likewise. That changed their energies by −0.04 eV at +1, −0.02 eV at 0 and −0.26 eV at −1. DD-RSH-CAM wasn't run in that cell, and its energies at those charges are given the same changes. A still larger cell might move a level by up to as much again, either way. Any other charge takes the change of the nearest one that was repeated.", "As the Fermi level rises through the gap, the defect's charge goes from +1 to 0, then −1. (+1/0) lies 0.35 eV above the valence-band top and 5.21 eV below the conduction-band bottom. (0/−1) lies 1.11 eV above the valence-band top and 4.44 eV below the conduction-band bottom.", "Counting from the valence-band top, the study from r²SCAN's energies, in HSE06's gap of 5.3 eV, has (+1/0) at 0.45 eV; (0/−1) at 1.23 eV. That puts (+1/0) 4.85 eV and (0/−1) 4.06 eV below HSE06's conduction-band bottom.", "At a charge of −1, it has 4 C at 1.76 Å, where C had 4 C at 1.54 Å. At a charge of 0, with one unpaired electron and 45% of the atoms' spin on two C and one Al, it has 4 C at 1.76 to 1.81 Å, where C had 4 C at 1.54 Å. At a charge of +1, with two unpaired electrons and 35% of the atoms' spin on two C and one Al, it has 4 C at 1.78 to 1.82 Å, where C had 4 C at 1.54 Å.", "The defect's own relaxation in DD-RSH-CAM gained 0.16 eV at +3, 0.04 eV at +2, 0.04 eV at +1, 0.04 eV at 0 and 0.00 eV at −1.", "At a charge of 0 the defect can capture an electron from the conduction-band bottom, which frees 4.44 eV. The atoms then move, by 0.3 amu^½ Å in mass-weighted distance, and give 0.20 eV to phonons, so the emission peaks at 4.24 eV. By the forces that set off that motion, the phonons' mean energy is 146 meV, and so the Huang–Rhys factor is 1.4. That makes the band 0.41 eV wide at half its height in the cold, and 0.41 eV at 300 K. The two states' parabolas cross 22.0 eV up, which is the classical barrier to capture without light. Any error in DD-RSH-CAM's gap passes into these energies. Stiff modes rule the phonons' mean energy, so the Huang–Rhys factor is a lower bound. This hybrid's light, as it's calculated here, wasn't checked against measurement."]}, "run_times": ["HSE06 single point, with a search for lower states, in our DFT code (128 atoms): 14 s on one H200.", "HSE06 relaxation, with a search for lower states, in our DFT code (128 atoms): 9 s on one H200.", "HSE06 band edges of the host in our DFT code (2 atoms): 4 s on 16 vCPUs (AMD EPYC).", "HSE06 relaxation, with a search for lower states, in our DFT code, 5 runs (128 atoms): 266 to 1,965 s each on 8 vCPUs (AMD EPYC, Intel Xeon).", "DD-RSH-CAM single point, with a search for lower states, in our DFT code (128 atoms): 24 s on one H200.", "DD-RSH-CAM relaxation, with a search for lower states, in our DFT code (128 atoms): 19 s on one H200.", "DD-RSH-CAM band edges of the host in our DFT code (2 atoms): 6 s on 16 vCPUs (AMD EPYC).", "DD-RSH-CAM relaxation, with a search for lower states, in our DFT code, 5 runs (128 atoms): 195 to 7,114 s each on 8 vCPUs (AMD EPYC, Intel Xeon).", "HSE06 single point, with a search for lower states, in our DFT code (128 atoms): 181 s on 8 vCPUs (Intel Xeon).", "DD-RSH-CAM single point, with a search for lower states, in our DFT code (128 atoms): 197 s on 8 vCPUs (Intel Xeon).", "HSE06 single point of a reference in our DFT code, 2 runs (1 to 4 atoms): 7 to 16 s each on 8 vCPUs (AMD EPYC).", "r²SCAN single point, with a search for lower states, in our DFT code, 4 runs (128 atoms): 60 to 191 s each on 8 vCPUs (AMD EPYC, Intel Xeon).", "r²SCAN single point of a reference in our DFT code, 2 runs (1 to 4 atoms): 2 to 4 s each on 8 vCPUs (AMD EPYC).", "G₀W₀ of the host in our DFT code (2 atoms): 8 s on 16 vCPUs (AMD EPYC).", "G₀W₀ of a doped supercell in our DFT code (128 atoms): 118 s on 16 vCPUs (AMD EPYC)."]}